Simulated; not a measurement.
{"formula": "K2CuGa3Se6", "space_group": "C2/c", "property": "relaxed structure and ground state", "method": {"name": "BEEF-vdW", "program": "VASP 6.6.1", "in_general": "The crystal is relaxed with density functional theory in VASP, a plane-wave PAW code, using BEEF-vdW, a nonlocal van der Waals functional that was trained on molecules, solids and surfaces, with spin. DFT starts from a learned potential's guess (PET-MAD or PET-OMat) where that lies near the starting structure, and from the starting structure too where the guess goes far. A few collinear magnetic orders are tried wherever a moment survives, and the relaxation keeps the starting symmetry unless such an order lowers it. All this is at 0 K, for perfectly ordered crystals, without zero-point energy, spin–orbit coupling or a Hubbard U. VASP gives the energies, forces and stresses, and our own optimiser moves the atoms and the cell, with the stress corrected for the finite cutoff."}, "values": {"volume_Å3_per_atom": 27.96, "density_g_per_cm3": 4.08, "formation_energy_eV_per_atom": -0.823, "band_gap_eV": 1.04, "least_direct_gap_eV": 1.04, "magnetic_order": "none"}, "structure": {"cell": {"a": 11.269, "b": 11.303, "c": 21.265, "beta": 97.69}, "sites": [["K", "8f", 0.0861, 0.1926, 0.0806], ["K", "8f", 0.1709, 0.4329, 0.4192], ["Cu", "8f", 0.2508, 0.3122, 0.2505], ["Ga", "4e", 0, 0.0564, 0.25], ["Ga", "4e", 0, 0.5685, 0.25], ["Ga", "8f", 0.0335, 0.1876, 0.8809], ["Ga", "8f", 0.2173, 0.4374, 0.6202], ["Se", "8f", 0.0884, 0.2993, 0.5501], ["Se", "8f", 0.1008, 0.4343, 0.182], ["Se", "8f", 0.1132, 0.0572, 0.6798], ["Se", "8f", 0.1346, 0.1907, 0.3183], ["Se", "8f", 0.149, 0.3178, 0.8198], ["Se", "8f", 0.19, 0.0757, 0.9501]], "relaxed_in": "BEEF-vdW", "starting_structure": "a measured one from the Crystallography Open Database", "before_relaxation": {"space_group": "C2/c", "cell": {"a": 11.031, "b": 11.05, "c": 20.808, "beta": 97.71}, "sites": [["K", "8f", 0.0847, 0.1906, 0.0797], ["K", "8f", 0.1667, 0.4371, 0.4196], ["Cu", "8f", 0.2499, 0.3129, 0.2504], ["Ga", "4e", 0, 0.0569, 0.25], ["Ga", "4e", 0, 0.5678, 0.25], ["Ga", "8f", 0.0323, 0.1871, 0.8809], ["Ga", "8f", 0.2174, 0.4381, 0.6202], ["Se", "8f", 0.0854, 0.302, 0.5499], ["Se", "8f", 0.101, 0.4343, 0.1808], ["Se", "8f", 0.1129, 0.0582, 0.6795], ["Se", "8f", 0.1355, 0.1903, 0.3184], ["Se", "8f", 0.1479, 0.3168, 0.8204], ["Se", "8f", 0.1862, 0.0725, 0.9505]]}}, "measured": ["Measured at an unlisted temperature: a = 11.031 Å, b = 11.050 Å, c = 20.808 Å and β = 97.71° (Ma et al., Inorganic Chemistry, 2003; COD 4313156). The relaxed volume is 6.8% larger. In the measured cell, the relaxed fractional coordinates put every atom within 0.07 Å of its measured place."], "notes_on_the_results": {"notes": ["Relaxed K₂CuGa₃Se₆: space group C2/c, 48 atoms in the primitive cell, 27.96 Å³ per atom, 4.08 g/cm³", "Neighbours: K1 and K2 have 7 Se at 3.40 to 3.77 Å [1 more Se at 4.32 to 4.33 Å]. Cu has 4 Se (2 at 2.47, 1 at 2.49 and 1 at 2.50 Å) [CuSe₄ tetrahedron, angles 106 to 115°]. Ga1, Ga2, Ga3 and Ga4 have 4 Se at 2.45 to 2.49 Å [GaSe₄ tetrahedron, angles 103 to 117°]. Se1 and Se6 have 2 Ga at 2.48 to 2.49 Å (107° apart) and 3 K at 3.40 to 3.77 Å. Se2, Se3, Se4 and Se5 have 2 Ga at 2.45 to 2.47 Å, 1 Cu at 2.47 to 2.50 Å and 2 K at 3.42 to 3.51 Å. The shortest Ga–Ga distance is 3.90 Å, Cu–Ga 3.92 Å and K–K 3.97 Å.", "Formation energy: −0.823 eV per atom, from bcc K (space group Im-3m), fcc Cu (space group Fm-3m), α-Ga (space group Cmce) and trigonal Se (space group P3_121).", "Magnetism: no moments survive from a start with parallel spins.", "Band gap (BEEF-vdW): 1.04 eV, direct, at Γ."]}, "run_times": {"this_calculation": ["The learned potential PET-MAD, first guess at the structure, which DFT may not use (48 atoms): 14 s on 4 vCPUs (AMD EPYC).", "VASP, BEEF-vdW single point, 2 runs (48 atoms): 5.3 min (9 k-points, spin-polarised, light settings) and 6.7 min (16 k-points) on 32 vCPUs (Intel Xeon).", "The learned potential PET-OMat, finite-difference Hessian to precondition DFT's relaxation (48 atoms): 16 s on 4 vCPUs (AMD EPYC).", "VASP, BEEF-vdW relaxation (48 atoms, 9 k-points, 4 steps): 17 min on 32 vCPUs (AMD EPYC).", "VASP, BEEF-vdW single point with band energies (48 atoms, 9 k-points, bands at 53 k-points): 35 min on 32 vCPUs (AMD EPYC).", "Together these used 34 vCPU-hours."]}}